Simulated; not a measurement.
{"material": "amorphous Sc₀.₈Si₀.₂O₁.₆ on Si", "family": "amorphous insulators on silicon, germanium and other cubic channels", "design": {"channel": "Si", "host": "Sc", "guest": "Si", "share": 0.2, "nitrogen": 0}, "what": "one periodic stack of amorphous Sc₀.₈Si₀.₂O₁.₆ and Si(001), with two interfaces", "formula": "Sc36O88Si97", "method": "A stack is periodic, with two abrupt interfaces on Si(001), and has no native oxide, interlayer, hydrogen or fixed charge. The insulator has just enough extra anions to take the electrons of the faces' cut bonds. The insulator was melted and quenched between the faces by the learned potential PET-MAD, with every mass set to 25 u, under restraints that keep the channel whole, its back bonds free of anions, the anions apart and the film unpolarised. Then r²SCAN relaxed it for up to about eight steps at one k-point, with the channel's inner planes held, and lined up the two sides by the potentials at their atoms. The insulator's edges are medians over 6 cells of the glass alone, which PET-MAD quenched and r²SCAN relaxed. They are from PBE0 with 1/ε∞ of exact exchange, in one snapshot of PET-MAD's zero-point and 300 K vibrations. The channel's edges are HSE06's at r²SCAN's lattice, with the valence edge raised as spin–orbit coupling raises r²SCAN's. The code is our DFT code, but for the channel's lattice and spin–orbit shift and the glass's ε∞, which are VASP's.", "check_against_measurements": {"summary": "This method failed its check, against internal photoemission from one group on 12 channels and photoemission from seven groups on silicon. Between channels, a change in the insulator's conduction edge over the channel's valence edge was 0.68 eV off (root mean square), where 0.5 was allowed and predicting no change gives 0.70. A change of insulator was 0.69 eV off for electrons, against 0.64, and 0.87 for holes, against 0.92. Without silica, both were about twice as far off as predicting no change. Against internal photoemission, the conduction edges of insulators other than silica lay 0.5 eV too low on silicon, on average, and 0.5 eV too high on germanium. Barriers for holes were 0.7 eV too high on average, and Al₂O₃'s and HfO₂'s on silicon 0.9 to 2.3 eV too high. Nine of the alloy channels weren't compared, SiGe among them. The channel's gap, which the barrier for electrons subtracts, is unchecked, as are the density, the permittivity and the bonds.", "properties": {}}, "caveats": ["The potential feels no long-range field, and it sets where the ions near the interface end up, and so the interface's dipole. Melting eight pairs again in r²SCAN moved their mean barriers by up to 0.7 eV, and the standard errors leave that out.", "A stack has a gap if r²SCAN gives it over 0.3 eV at its one k-point. The others are averaged in, and the mean is unsound if they are the majority.", "By our own rule, a cell is partly crystallised if its cations' strongest Bragg peak is over half a perfect crystal's. Glassy ones have 0.15 to 0.4 of it, and some lie between.", "The hybrid's gaps of these glasses can miss those of real films by about 2 eV either way. Silica's is 9.9 eV against a measured 8.9 (Afanas'ev and Stesmans, 2000)."], "against_photoemission": "This very pair wasn't compared. In the check's Sc₂O₃ on Si, the insulator's conduction edge over the channel's valence edge is 0.33 eV below one group's measured value, and the barrier for holes is 0.51 eV above what follows from that group's gap of the insulator. This design may miss by another amount.", "this_stack": {"electron_barrier_ev": 1.901, "hole_barrier_ev": 3.469, "r2scan_gap_at_one_k_point_ev": 1.266}, "mean_of_all_stacks": {"electron_barrier_ev": 2.011, "hole_barrier_ev": 3.358, "percent_with_a_gap": 100.0}, "partly_crystallised": false, "strongest_bragg_peak_of_the_cations": 0.207, "mean_atom_of_the_channel_faces": {"bonds_to_insulator_anions": 2.0, "bonds_to_insulator_cations": 0.0, "bonds_along_the_face": 0.0, "share_with_under_four_bonds": 0.0}, "largest_force_left_ev_angstrom": 0.047, "quench_ps": 13.8, "structure_from_learned_potential": {"lattice_angstrom": [[10.88, 0.0, 0.0], [0.0, 10.88, 0.0], [0.0, 0.0, 31.787]], "sites_fractional": [["Si", 0.0287, 0.037, 0.436], ["Si", 0.2544, 0.23, 0.4335], ["Si", 0.0289, 0.5296, 0.4282], ["Si", 0.2307, 0.7453, 0.4266], ["Si", 0.5176, 0.0234, 0.4297], ["Si", 0.7186, 0.2546, 0.4278], ["Si", 0.5055, 0.5371, 0.4284], ["Si", 0.7328, 0.717, 0.4297], ["Si", 0.14, 0.3779, 0.3903], ["Si", 0.3746, 0.1205, 0.3846], ["Si", 0.1157, 0.8857, 0.3874], ["Si", 0.3741, 0.642, 0.3833], ["Si", 0.6109, 0.3876, 0.3839], ["Si", 0.8787, 0.1392, 0.3921], ["Si", 0.6273, 0.872, 0.39], ["Si", 0.877, 0.6219, 0.3846], ["Si", 0.0055, 0.2565, 0.3458], ["Si", 0.2474, 0.998, 0.3426], ["Si", 0.9973, 0.7547, 0.343], ["Si", 0.2555, 0.5017, 0.3433], ["Si", 0.4964, 0.2506, 0.342], ["Si", 0.7555, 0.0031, 0.3468], ["Si", 0.5046, 0.7591, 0.342], ["Si", 0.7499, 0.4994, 0.342], ["Si", 0.125, 0.125, 0.2995], ["Si", 0.375, 0.375, 0.2995], ["Si", 0.125, 0.625, 0.2995], ["Si", 0.375, 0.875, 0.2995], ["Si", 0.625, 0.125, 0.2995], ["Si", 0.875, 0.375, 0.2995], ["Si", 0.625, 0.625, 0.2995], ["Si", 0.875, 0.875, 0.2995], ["Si", 0.0, 0.0, 0.2567], ["Si", 0.25, 0.25, 0.2567], ["Si", 0.0, 0.5, 0.2567], ["Si", 0.25, 0.75, 0.2567], ["Si", 0.5, 0.0, 0.2567], ["Si", 0.75, 0.25, 0.2567], ["Si", 0.5, 0.5, 0.2567], ["Si", 0.75, 0.75, 0.2567], ["Si", 0.125, 0.375, 0.2139], ["Si", 0.375, 0.125, 0.2139], ["Si", 0.125, 0.875, 0.2139], ["Si", 0.375, 0.625, 0.2139], ["Si", 0.625, 0.375, 0.2139], ["Si", 0.875, 0.125, 0.2139], ["Si", 0.625, 0.875, 0.2139], ["Si", 0.875, 0.625, 0.2139], ["Si", 0.0, 0.25, 0.1711], ["Si", 0.25, 0.0, 0.1711], ["Si", 0.0, 0.75, 0.1711], ["Si", 0.25, 0.5, 0.1711], ["Si", 0.5, 0.25, 0.1711], ["Si", 0.75, 0.0, 0.1711], ["Si", 0.5, 0.75, 0.1711], ["Si", 0.75, 0.5, 0.1711], ["Si", 0.125, 0.125, 0.1283], ["Si", 0.375, 0.375, 0.1283], ["Si", 0.125, 0.625, 0.1283], ["Si", 0.375, 0.875, 0.1283], ["Si", 0.625, 0.125, 0.1283], ["Si", 0.875, 0.375, 0.1283], ["Si", 0.625, 0.625, 0.1283], ["Si", 0.875, 0.875, 0.1283], ["Si", 0.9968, 0.998, 0.0863], ["Si", 0.2524, 0.2531, 0.0837], ["Si", 0.0013, 0.4969, 0.0853], ["Si", 0.253, 0.7522, 0.0855], ["Si", 0.4978, 0.0003, 0.084], ["Si", 0.7507, 0.2503, 0.0848], ["Si", 0.5023, 0.4963, 0.0845], ["Si", 0.7548, 0.7501, 0.0849], ["Si", 0.1269, 0.379, 0.0399], ["Si", 0.3769, 0.1292, 0.0392], ["Si", 0.1251, 0.8784, 0.0441], ["Si", 0.3838, 0.6307, 0.043], ["Si", 0.6294, 0.3728, 0.0397], ["Si", 0.8715, 0.1188, 0.0427], ["Si", 0.629, 0.8755, 0.0424], ["Si", 0.8833, 0.6245, 0.0421], ["Si", 0.0137, 0.2262, 0.0024], ["Si", 0.2217, 0.0249, 0.0007], ["Si", 0.0268, 0.7345, 0.0003], ["Si", 0.2385, 0.5326, 0.0011], ["Si", 0.5238, 0.2321, 0.9943], ["Si", 0.7263, 0.018, 0.997], ["Si", 0.5332, 0.7298, 0.9992], ["Si", 0.7392, 0.5213, 0.9994], ["Sc", 0.9457, 0.2888, 0.8335], ["O", 0.7051, 0.3153, 0.4748], ["O", 0.8698, 0.371, 0.8868], ["O", 0.7623, 0.9665, 0.9506], ["Sc", 0.5221, 0.5892, 0.6609], ["Sc", 0.3703, 0.8202, 0.7009], ["Sc", 0.856, 0.8366, 0.9118], ["O", 0.5852, 0.1601, 0.5544], ["O", 0.9957, 0.3773, 0.7837], ["Sc", 0.7555, 0.5002, 0.6071], ["O", 0.8977, 0.6312, 0.6128], ["O", 0.3152, 0.9698, 0.6538], ["O", 0.2923, 0.8214, 0.4639], ["O", 0.7971, 0.3412, 0.6395], ["O", 0.346, 0.2656, 0.4732], ["O", 0.1302, 0.638, 0.4406], ["O", 0.0211, 0.6822, 0.5313], ["Sc", 0.7236, 0.519, 0.882], ["Sc", 0.7521, 0.7628, 0.6004], ["Sc", 0.1586, 0.8045, 0.8571], ["O", 0.4661, 0.849, 0.828], ["O", 0.2485, 0.7854, 0.5486], ["O", 0.0663, 0.6388, 0.8638], ["O", 0.9287, 0.2696, 0.9622], ["O", 0.6009, 0.2737, 0.7802], ["O", 0.6508, 0.7036, 0.7707], ["O", 0.3021, 0.4948, 0.9565], ["O", 0.9595, 0.7862, 0.9597], ["O", 0.5717, 0.423, 0.6316], ["Sc", 0.4235, 0.4293, 0.9145], ["O", 0.7726, 0.967, 0.8689], ["O", 0.5401, 0.5361, 0.8837], ["O", 0.4439, 0.9133, 0.569], ["O", 0.1046, 0.8888, 0.7965], ["Si", 0.9176, 0.3946, 0.9345], ["O", 0.8289, 0.8713, 0.5596], ["O", 0.1251, 0.1637, 0.7527], ["O", 0.4858, 0.9319, 0.7327], ["O", 0.1421, 0.6429, 0.9848], ["O", 0.1381, 0.1389, 0.4501], ["Sc", 0.6589, 0.0676, 0.9013], ["O", 0.2888, 0.7238, 0.8951], ["O", 0.2579, 0.7135, 0.8074], ["O", 0.1169, 0.3125, 0.5286], ["O", 0.4857, 0.0115, 0.8861], ["Sc", 0.5648, 0.0221, 0.5942], ["O", 0.6328, 0.0445, 0.793], ["O", 0.7675, 0.8684, 0.7246], ["O", 0.6245, 0.1233, 0.9789], ["O", 0.3367, 0.3469, 0.5742], ["Sc", 0.3179, 0.8386, 0.6059], ["O", 0.0369, 0.125, 0.8358], ["O", 0.6196, 0.138, 0.4377], ["O", 0.2291, 0.2157, 0.6487], ["Sc", 0.5801, 0.87, 0.7804], ["O", 0.6883, 0.9366, 0.631], ["O", 0.0499, 0.4439, 0.6076], ["O", 0.6679, 0.2026, 0.8595], ["O", 0.3132, 0.4206, 0.7343], ["Sc", 0.9133, 0.9713, 0.8287], ["O", 0.4109, 0.7351, 0.6428], ["O", 0.419, 0.6424, 0.7169], ["Si", 0.4278, 0.5115, 0.7422], ["O", 0.4714, 0.0213, 0.4786], ["Sc", 0.9381, 0.2391, 0.7411], ["Sc", 0.3726, 0.8743, 0.9202], ["Sc", 0.2128, 0.2795, 0.7139], ["Sc", 0.9179, 0.647, 0.8289], ["O", 0.9933, 0.8767, 0.8728], ["O", 0.4595, 0.1484, 0.6271], ["O", 0.7938, 0.4726, 0.9527], ["Sc", 0.9873, 0.5138, 0.7314], ["Si", 0.7872, 0.7509, 0.7545], ["O", 0.8559, 0.8043, 0.7971], ["Sc", 0.5479, 0.2171, 0.4971], ["Si", 0.4074, 0.9817, 0.8424], ["O", 0.1188, 0.1285, 0.9865], ["O", 0.4909, 0.7941, 0.9564], ["O", 0.0377, 0.3345, 0.6971], ["O", 0.5565, 0.4614, 0.7169], ["O", 0.2716, 0.9582, 0.9595], ["O", 0.8337, 0.6162, 0.7399], ["O", 0.8009, 0.7693, 0.4703], ["Sc", 0.0727, 0.1297, 0.5296], ["Sc", 0.0016, 0.4656, 0.5299], ["O", 0.0443, 0.4638, 0.9354], ["O", 0.8302, 0.1795, 0.7976], ["Sc", 0.9176, 0.8294, 0.5116], ["Sc", 0.5041, 0.3062, 0.589], ["Sc", 0.7428, 0.0105, 0.6857], ["O", 0.4233, 0.5065, 0.4686], ["O", 0.6808, 0.6437, 0.6468], ["Sc", 0.1728, 0.5673, 0.9086], ["O", 0.0473, 0.5845, 0.6784], ["O", 0.6333, 0.6214, 0.9856], ["Sc", 0.6833, 0.4956, 0.5146], ["O", 0.9862, 0.995, 0.4839], ["O", 0.0515, 0.6531, 0.7714], ["Si", 0.3421, 0.1181, 0.6579], ["O", 0.9653, 0.4757, 0.4699], ["O", 0.213, 0.8047, 0.7283], ["O", 0.7981, 0.3788, 0.7304], ["O", 0.8848, 0.131, 0.6883], ["Sc", 0.3912, 0.6162, 0.841], ["O", 0.4832, 0.2909, 0.9501], ["O", 0.0289, 0.1789, 0.5914], ["O", 0.8078, 0.6767, 0.8831], ["Sc", 0.6733, 0.327, 0.6871], ["Sc", 0.1685, 0.3071, 0.5924], ["Si", 0.1556, 0.6718, 0.5528], ["O", 0.6784, 0.6196, 0.5615], ["Sc", 0.337, 0.9267, 0.5133], ["Sc", 0.5041, 0.1246, 0.7484], ["O", 0.5331, 0.3849, 0.5299], ["Sc", 0.1785, 0.066, 0.8016], ["O", 0.7822, 0.5088, 0.8222], ["O", 0.3788, 0.0788, 0.8042], ["O", 0.472, 0.5308, 0.7905], ["Si", 0.6807, 0.1811, 0.8092], ["Si", 0.0326, 0.584, 0.6287], ["O", 0.6345, 0.6072, 0.4484], ["O", 0.27, 0.9587, 0.8618], ["Sc", 0.9506, 0.2495, 0.6447], ["O", 0.2024, 0.5407, 0.5351], ["O", 0.6293, 0.1498, 0.7007], ["O", 0.2994, 0.4808, 0.8714], ["O", 0.3652, 0.1578, 0.7072], ["Sc", 0.3307, 0.4167, 0.5142], ["O", 0.1403, 0.6706, 0.6053], ["O", 0.8263, 0.437, 0.548], ["Sc", 0.6885, 0.4961, 0.7678], ["O", 0.2215, 0.0455, 0.5364], ["Si", 0.157, 0.7592, 0.7718]]}, "structure_after_r2scan": {"lattice_angstrom": [[10.88, 0.0, 0.0], [0.0, 10.88, 0.0], [0.0, 0.0, 31.787]], "sites_fractional": [["Si", 0.0264, 0.0305, 0.4347], ["Si", 0.2491, 0.2265, 0.4324], ["Si", 0.026, 0.5262, 0.4268], ["Si", 0.2273, 0.7407, 0.4259], ["Si", 0.5131, 0.0182, 0.4281], ["Si", 0.7148, 0.2484, 0.4271], ["Si", 0.5127, 0.5331, 0.4279], ["Si", 0.7363, 0.7171, 0.4269], ["Si", 0.1377, 0.3754, 0.3898], ["Si", 0.3719, 0.1185, 0.3841], ["Si", 0.1153, 0.8822, 0.3867], ["Si", 0.3737, 0.6364, 0.3845], ["Si", 0.6119, 0.3834, 0.3834], ["Si", 0.8771, 0.1358, 0.3923], ["Si", 0.6251, 0.8691, 0.389], ["Si", 0.8781, 0.6204, 0.383], ["Si", 0.0038, 0.2541, 0.3454], ["Si", 0.2459, 0.9963, 0.342], ["Si", 0.9975, 0.7535, 0.342], ["Si", 0.2545, 0.4996, 0.3432], ["Si", 0.4952, 0.2488, 0.3417], ["Si", 0.7534, 0.0017, 0.3462], ["Si", 0.5015, 0.7551, 0.342], ["Si", 0.7491, 0.4981, 0.3413], ["Si", 0.125, 0.125, 0.2995], ["Si", 0.375, 0.375, 0.2995], ["Si", 0.125, 0.625, 0.2995], ["Si", 0.375, 0.875, 0.2995], ["Si", 0.625, 0.125, 0.2995], ["Si", 0.875, 0.375, 0.2995], ["Si", 0.625, 0.625, 0.2995], ["Si", 0.875, 0.875, 0.2995], ["Si", 0.0, 0.0, 0.2567], ["Si", 0.25, 0.25, 0.2567], ["Si", 0.0, 0.5, 0.2567], ["Si", 0.25, 0.75, 0.2567], ["Si", 0.5, 0.0, 0.2567], ["Si", 0.75, 0.25, 0.2567], ["Si", 0.5, 0.5, 0.2567], ["Si", 0.75, 0.75, 0.2567], ["Si", 0.125, 0.375, 0.2139], ["Si", 0.375, 0.125, 0.2139], ["Si", 0.125, 0.875, 0.2139], ["Si", 0.375, 0.625, 0.2139], ["Si", 0.625, 0.375, 0.2139], ["Si", 0.875, 0.125, 0.2139], ["Si", 0.625, 0.875, 0.2139], ["Si", 0.875, 0.625, 0.2139], ["Si", 0.0, 0.25, 0.1711], ["Si", 0.25, 0.0, 0.1711], ["Si", 0.0, 0.75, 0.1711], ["Si", 0.25, 0.5, 0.1711], ["Si", 0.5, 0.25, 0.1711], ["Si", 0.75, 0.0, 0.1711], ["Si", 0.5, 0.75, 0.1711], ["Si", 0.75, 0.5, 0.1711], ["Si", 0.125, 0.125, 0.1283], ["Si", 0.375, 0.375, 0.1283], ["Si", 0.125, 0.625, 0.1283], ["Si", 0.375, 0.875, 0.1283], ["Si", 0.625, 0.125, 0.1283], ["Si", 0.875, 0.375, 0.1283], ["Si", 0.625, 0.625, 0.1283], ["Si", 0.875, 0.875, 0.1283], ["Si", 0.9982, 0.9959, 0.0861], ["Si", 0.2531, 0.2511, 0.0838], ["Si", 0.0012, 0.4957, 0.0854], ["Si", 0.2531, 0.7517, 0.0854], ["Si", 0.499, 0.9989, 0.0838], ["Si", 0.7518, 0.248, 0.0846], ["Si", 0.5028, 0.4954, 0.0846], ["Si", 0.7549, 0.7488, 0.0848], ["Si", 0.1249, 0.375, 0.0403], ["Si", 0.3765, 0.1258, 0.0389], ["Si", 0.1242, 0.875, 0.043], ["Si", 0.3832, 0.6285, 0.043], ["Si", 0.6279, 0.3692, 0.0397], ["Si", 0.8704, 0.1138, 0.0422], ["Si", 0.6286, 0.8722, 0.0416], ["Si", 0.8808, 0.6209, 0.0418], ["Si", 0.0135, 0.2211, 0.0028], ["Si", 0.222, 0.0215, 0.0002], ["Si", 0.0245, 0.7287, 0.0003], ["Si", 0.2366, 0.5282, 0.0025], ["Si", 0.5243, 0.2269, 0.9947], ["Si", 0.7263, 0.0123, 0.9957], ["Si", 0.5313, 0.7264, 0.9987], ["Si", 0.7355, 0.517, 0.9994], ["Sc", 0.9171, 0.2637, 0.8324], ["O", 0.6974, 0.3075, 0.4745], ["O", 0.8671, 0.3597, 0.8873], ["O", 0.7594, 0.9593, 0.9485], ["Sc", 0.5124, 0.5662, 0.6593], ["Sc", 0.3565, 0.795, 0.6987], ["Sc", 0.8513, 0.8186, 0.911], ["O", 0.5781, 0.14, 0.5536], ["O", 0.9804, 0.3496, 0.7837], ["Sc", 0.746, 0.4786, 0.6047], ["O", 0.8871, 0.6111, 0.611], ["O", 0.2997, 0.9463, 0.6515], ["O", 0.289, 0.8147, 0.4639], ["O", 0.7913, 0.3204, 0.6381], ["O", 0.3388, 0.2663, 0.4723], ["O", 0.1259, 0.6347, 0.4408], ["O", 0.0094, 0.6633, 0.5305], ["Sc", 0.718, 0.503, 0.8818], ["Sc", 0.741, 0.7411, 0.5986], ["Sc", 0.1523, 0.7881, 0.8565], ["O", 0.4559, 0.8309, 0.8245], ["O", 0.2274, 0.7807, 0.5473], ["O", 0.0628, 0.6227, 0.8635], ["O", 0.9275, 0.2619, 0.9624], ["O", 0.5916, 0.2488, 0.7776], ["O", 0.643, 0.6762, 0.7729], ["O", 0.2989, 0.4883, 0.9576], ["O", 0.9581, 0.7745, 0.9584], ["O", 0.5645, 0.3999, 0.6306], ["Sc", 0.4197, 0.4234, 0.9161], ["O", 0.7632, 0.9389, 0.866], ["O", 0.5344, 0.5253, 0.882], ["O", 0.4369, 0.8918, 0.5677], ["O", 0.094, 0.867, 0.7948], ["Si", 0.9132, 0.3867, 0.935], ["O", 0.8176, 0.8519, 0.5582], ["O", 0.117, 0.1419, 0.7504], ["O", 0.4726, 0.9094, 0.7294], ["O", 0.1409, 0.6376, 0.9851], ["O", 0.1352, 0.1331, 0.4495], ["Sc", 0.6578, 0.0467, 0.8978], ["O", 0.2811, 0.7143, 0.8955], ["O", 0.2488, 0.6937, 0.8066], ["O", 0.1014, 0.3011, 0.5271], ["O", 0.4818, 0.9974, 0.8817], ["Sc", 0.5586, 0.0004, 0.5925], ["O", 0.6172, 0.02, 0.7909], ["O", 0.746, 0.8472, 0.7279], ["O", 0.6245, 0.1183, 0.9793], ["O", 0.3281, 0.334, 0.573], ["Sc", 0.3082, 0.8174, 0.6039], ["O", 0.0199, 0.1044, 0.8325], ["O", 0.617, 0.1307, 0.4368], ["O", 0.2166, 0.1934, 0.6459], ["Sc", 0.5694, 0.8451, 0.7762], ["O", 0.6778, 0.914, 0.6309], ["O", 0.0408, 0.4264, 0.6055], ["O", 0.6844, 0.1816, 0.8549], ["O", 0.3063, 0.3992, 0.7308], ["Sc", 0.9063, 0.9443, 0.8264], ["O", 0.3986, 0.7104, 0.6409], ["O", 0.4136, 0.6218, 0.7162], ["Si", 0.4205, 0.4892, 0.7406], ["O", 0.4654, 0.0166, 0.4774], ["Sc", 0.9337, 0.2119, 0.7397], ["Sc", 0.367, 0.8661, 0.9193], ["Sc", 0.2042, 0.2578, 0.7111], ["Sc", 0.9163, 0.6167, 0.828], ["O", 0.9884, 0.8624, 0.8725], ["O", 0.4465, 0.1228, 0.6248], ["O", 0.7885, 0.4642, 0.9526], ["Sc", 0.9747, 0.4884, 0.7294], ["Si", 0.7771, 0.7255, 0.7553], ["O", 0.8534, 0.7745, 0.7965], ["Sc", 0.544, 0.2017, 0.4964], ["Si", 0.4004, 0.9643, 0.839], ["O", 0.1196, 0.1261, 0.9861], ["O", 0.4884, 0.7893, 0.9553], ["O", 0.0287, 0.3126, 0.6955], ["O", 0.5494, 0.4395, 0.7158], ["O", 0.2708, 0.9576, 0.9579], ["O", 0.8228, 0.5938, 0.7379], ["O", 0.803, 0.7711, 0.4676], ["Sc", 0.0675, 0.1184, 0.5266], ["Sc", 0.9883, 0.4534, 0.5274], ["O", 0.0373, 0.4602, 0.9366], ["O", 0.8201, 0.1464, 0.79], ["Sc", 0.9151, 0.819, 0.511], ["Sc", 0.4928, 0.2831, 0.5886], ["Sc", 0.7323, 0.9874, 0.6854], ["O", 0.4514, 0.5022, 0.4728], ["O", 0.6698, 0.6223, 0.6451], ["Sc", 0.1687, 0.5585, 0.9104], ["O", 0.0348, 0.5632, 0.6768], ["O", 0.6316, 0.6181, 0.9843], ["Sc", 0.6651, 0.4833, 0.5123], ["O", 0.9851, 0.9855, 0.4829], ["O", 0.0442, 0.6255, 0.7706], ["Si", 0.328, 0.0941, 0.6551], ["O", 0.9578, 0.47, 0.4675], ["O", 0.2004, 0.7785, 0.7268], ["O", 0.7913, 0.3579, 0.7287], ["O", 0.8759, 0.1068, 0.6863], ["Sc", 0.3865, 0.5972, 0.84], ["O", 0.4842, 0.2853, 0.9498], ["O", 0.0197, 0.1605, 0.5888], ["O", 0.8069, 0.6571, 0.881], ["Sc", 0.6673, 0.305, 0.6856], ["Sc", 0.1586, 0.2914, 0.5889], ["Si", 0.1454, 0.6582, 0.5512], ["O", 0.6639, 0.6032, 0.5605], ["Sc", 0.3311, 0.92, 0.5127], ["Sc", 0.4904, 0.1011, 0.7456], ["O", 0.5265, 0.3646, 0.5315], ["Sc", 0.167, 0.0466, 0.8006], ["O", 0.7748, 0.4808, 0.8215], ["O", 0.3677, 0.0599, 0.8006], ["O", 0.4606, 0.506, 0.7894], ["Si", 0.6742, 0.1541, 0.8046], ["Si", 0.0225, 0.5649, 0.6269], ["O", 0.6412, 0.6064, 0.4455], ["O", 0.2626, 0.9449, 0.859], ["Sc", 0.9438, 0.2258, 0.6427], ["O", 0.2021, 0.5318, 0.5332], ["O", 0.6192, 0.1272, 0.6983], ["O", 0.2944, 0.47, 0.8727], ["O", 0.3528, 0.134, 0.7042], ["Sc", 0.3375, 0.4123, 0.5138], ["O", 0.1299, 0.6525, 0.6038], ["O", 0.8128, 0.4248, 0.5456], ["Sc", 0.6808, 0.4722, 0.7669], ["O", 0.222, 0.0448, 0.5358], ["Si", 0.147, 0.7351, 0.771]]}, "definitions": "The barrier for holes is the channel's valence edge less the insulator's, and that for electrons is the insulator's conduction edge less the channel's. By our own rule, the glass's valence edge passes over one filled level for every 20 anions, which in oxides usually puts it 0.2 to 0.7 eV under the highest, and with nitrogen can put it further. Its conduction edge passes over up to as many empty levels that are spread over fewer than ten atoms.", "run_times": ["r²SCAN and HSE06 on the channel's crystal in our DFT code (8 atoms): 26 s on 16 vCPUs (Intel Xeon).", "melt, quench and vibrations of the glass with PET-MAD, 6 runs (104 atoms): 2,207 to 3,698 s each on 4 vCPUs (AMD EPYC).", "r²SCAN relaxation of the glass in our DFT code, 6 runs (104 atoms): 106 to 353 s each on 16 vCPUs (AMD EPYC, Intel Xeon).", "levels of the glass in our DFT code, once with HSE06 and twice with dielectric-dependent PBE0, 6 runs (104 atoms): 241 to 476 s each on 16 vCPUs (AMD EPYC, Intel Xeon).", "melt and quench of the insulator on the channel with PET-MAD, 10 runs (221 atoms): 1,011 to 1,446 s each on 16 vCPUs (AMD EPYC).", "r²SCAN relaxation of the stack in our DFT code, 10 runs (221 atoms): 116 to 209 s each on 16 vCPUs (Intel Xeon)."]}